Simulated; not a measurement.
{"material": "amorphous SiO₂/largely crystalline HfO₂ with an oxide layer of Dy, at 3.6×10¹⁴ cations/cm²", "family": "thinner and thicker dipole layers between amorphous silica and largely crystalline hafnia", "design": {"dopant": "Dy", "codopant": null, "share": 50, "cations": 4}, "added_cations_1e14_per_cm2": {"Dy": 3.63}, "method": "Learned potentials made this structure. NEP89 quenched the two films, and PET-MAD relaxed them, and then, with every mass set to 25 u, melted the middle of the stack at 5000 K, held it at 3200 K for 4.5 ps, cooled it to 1400 K in 9 ps and then to 100 K, and relaxed it. r²SCAN in our DFT code at 500 eV (PAW, Γ point, dipole correction) then relaxed it for up to 12 steps, towards 0.12 eV/Å. Atoms tagged 0 stayed where the potentials put them, and those tagged 2 moved as one body. The undoped stacks' and crystalline oxides' values were calculated beforehand in our DFT code, with the same PAW files. A threshold shift is the vacuum step of a blank, which is the same stack with a layer of HfO₂, less this stack's. The learned potential is poor for open 4f shells, so it melted Y in place of Dy, and only the DFT relaxation tells the two apart. There Dy is trivalent, with its 4f electrons held in the core, so their levels are left out of the gap. The blank's layer has as many cations as this one. What HSE06 adds to the blank is taken from a blank with eight. No cell was tested for whether bonds still join the silica to the hafnia.", "check_against_measurements": "At this dose the method failed its check. With La, Al and Y, mean shifts from the blank were 0.165 V off, where predicting no shift gives 0.166, though the three came out in the measured order. From the stack with no layer, which wasn't the check's zero, they were 0.05 V off. The measured values were interpolated or scaled from other doses, and the other elements and quantities are unchecked at this one. Measured with Dy alone, in other stacks: about −0.25 V from a 1 nm cap, of which an unknown share reached the interface (Van Elshocht et al., Journal of Vacuum Science and Technology B 27, 209, 2009).", "limits": "There is no silicon channel, gate metal or fixed charge, and the layer was put at the interface by hand. The potentials have no explicit long-range electrostatics. PET-MAD's energies favour large dipoles more than r²SCAN's do, so it probably exaggerates differences between layers. The slab's free faces can set its gap. The melt's height is fixed by an assumed volume for each oxide, which the added thickness mostly repeats.", "note": "This is one small glass. Its step scatters from glass to glass by 0.6 to 1.2 V, depending on the layer, so only the mean of many is a prediction. A state's shares are as our DFT code divides it among the atoms, and another division would give other shares.", "caution": "Some of these results are doubtful; see the notes after them.", "zero_of_the_shifts": "The blank only adds HfO₂ to HfO₂, which should shift nothing, yet its vacuum step lies 0.21 ± 0.05 V from that of the stack with no layer, for an unknown cause. So the zero of these shifts is unsure by about that much, and those from the blank were mostly more negative than the measured ones. This layer's mean shift is negative from the blank and positive from the stack with no layer, so the calculation doesn't show which way it moves a threshold.", "threshold_shift_of_all_cells_V": {"mean": -0.096, "standard_error": 0.072, "cells": 127, "mean_from_the_stack_with_no_layer": 0.116}, "r2SCAN": {"vacuum_step_hafnia_less_silica_eV": -1.27, "slab_gap_eV": 3.627, "highest_filled_state_shares": {"Si": 0.0, "O": 0.94, "Hf": 0.04, "Dy": 0.02}, "lowest_empty_state_shares": {"Si": 0.0, "O": 0.43, "Hf": 0.57, "Dy": 0.0}, "threshold_shift_V": -0.688, "largest_force_left_eV_per_angstrom": 0.527, "dopants": {"Dy": {"effective_coordination_number": 5.19, "oxygen_bond_angstrom": 2.266, "share_of_its_oxygens_on_Si": 0.38, "share_of_its_oxygens_on_Hf": 0.81}}, "Si_O_Si_bridges": 43, "oxygens_on_one_Si": 10, "O_O_bonds": 0}, "structure_from_the_learned_potentials": {"cell_angstrom": [10.5, 10.5, 28.0], "elements": "Si Si Si O Si O Si O O O O Si Si Si Si O O Si O Si Si O O Si O Si O O Si O O Si O Si O Si Si O Si Si Si O O O O O O O O Si O O O O Si O O O O O O O O O O O O O O O O O O Hf Hf O O O O O O O O O Hf O O O O O O O O Hf O O O Hf O Hf O O Hf O Hf Hf Hf O O O Hf O O Hf Hf O O Hf O O Hf Hf O O O Hf Hf O O Hf Hf O Hf O O O O Hf Hf O O Hf O O Dy O O O O Dy Dy Dy O O", "tags": "1011110001110111010111011010011010000100011100000101010010010000010101112111121121112221222121112212112211222222221122221121211112112121121212211111111111", "positions_angstrom": [[9.628, 1.821, 15.526], [4.583, 10.281, 6.222], [5.345, 9.772, 11.585], [0.668, 0.762, 11.705], [8.146, 8.489, 11.674], [6.488, 4.854, 12.11], [7.96, 3.932, 8.608], [3.571, 0.845, 5.464], [2.392, 4.998, 7.726], [1.056, 5.858, 15.253], [5.796, 6.862, 9.749], [7.98, 4.18, 11.833], [2.43, 1.911, 5.981], [4.488, 2.119, 10.619], [4.902, 4.852, 12.268], [3.133, 1.231, 10.168], [4.439, 0.126, 7.825], [4.408, 7.235, 10.497], [9.932, 1.533, 7.481], [7.282, 2.04, 13.755], [10.104, 10.432, 10.832], [5.028, 9.43, 13.107], [4.771, 2.489, 9.003], [1.13, 1.262, 13.197], [4.489, 6.41, 11.901], [3.667, 1.329, 8.627], [3.187, 6.527, 9.751], [2.744, 3.464, 5.553], [8.448, 7.494, 6.779], [6.802, 9.166, 11.111], [5.357, 0.903, 11.287], [3.612, 7.319, 6.509], [4.121, 4.847, 13.702], [7.721, 10.218, 6.041], [0.664, 5.128, 5.86], [2.115, 6.365, 8.558], [6.062, 6.389, 8.248], [7.472, 0.439, 13.726], [2.249, 4.91, 6.102], [8.604, 1.15, 8.334], [9.87, 1.815, 5.877], [8.296, 2.572, 14.984], [8.9, 7.487, 10.629], [8.22, 4.064, 10.212], [9.361, 3.34, 5.539], [0.924, 1.578, 5.412], [7.606, 2.42, 8.149], [9.434, 7.773, 8.057], [8.337, 8.736, 5.739], [10.09, 7.747, 9.513], [4.711, 6.505, 7.388], [4.347, 3.471, 11.512], [7.852, 10.403, 7.653], [9.215, 9.689, 12.002], [9.651, 4.77, 6.283], [9.295, 4.494, 7.856], [0.226, 9.203, 9.935], [6.132, 10.405, 5.696], [3.072, 6.178, 5.453], [9.566, 6.713, 16.695], [4.128, 8.732, 5.923], [7.008, 7.414, 7.473], [8.808, 6.131, 5.949], [6.715, 4.896, 8.237], [2.352, 7.602, 7.519], [7.875, 7.917, 13.189], [8.712, 0.802, 5.297], [1.74, 2.717, 13.249], [2.51, 1.845, 7.608], [9.135, 0.804, 9.841], [9.005, 5.054, 12.691], [0.706, 6.574, 9.36], [8.662, 1.582, 22.629], [3.358, 6.37, 18.588], [1.746, 0.054, 18.898], [4.826, 9.205, 15.926], [2.354, 0.345, 13.868], [8.632, 3.333, 20.675], [3.664, 1.309, 16.228], [0.019, 1.125, 19.008], [0.978, 8.568, 22.703], [4.345, 6.375, 16.67], [10.117, 5.171, 19.108], [1.656, 9.789, 17.032], [4.787, 5.071, 21.159], [8.666, 8.575, 22.639], [8.63, 10.322, 20.683], [10.306, 1.016, 14.209], [5.907, 3.324, 20.863], [3.417, 1.575, 22.641], [8.635, 6.833, 20.673], [5.801, 3.47, 17.069], [0.662, 6.827, 20.874], [2.998, 5.706, 15.182], [2.371, 1.785, 18.56], [4.985, 5.07, 19.016], [3.418, 8.566, 22.629], [7.376, 6.824, 22.255], [5.094, 1.924, 19.03], [10.042, 5.079, 21.16], [2.636, 7.908, 15.182], [1.723, 7.229, 17.976], [7.371, 3.328, 22.255], [3.383, 6.804, 20.681], [3.046, 9.977, 15.535], [5.842, 8.799, 17.586], [10.042, 8.574, 21.172], [3.377, 10.328, 20.684], [3.378, 3.315, 20.675], [3.416, 5.062, 22.635], [10.043, 1.576, 21.167], [0.976, 1.577, 22.697], [0.973, 5.077, 22.693], [7.374, 10.326, 22.263], [0.852, 7.654, 16.237], [7.898, 2.65, 12.369], [0.655, 3.326, 20.877], [2.127, 10.322, 22.272], [6.227, 8.572, 22.687], [0.656, 10.324, 20.889], [6.211, 5.457, 16.97], [8.776, 0.045, 18.358], [6.221, 5.075, 22.684], [2.522, 4.501, 18.265], [8.663, 5.083, 22.626], [8.872, 6.642, 18.512], [6.801, 3.132, 18.855], [6.906, 5.991, 15.201], [5.775, 2.482, 13.969], [2.126, 6.818, 22.266], [8.714, 9.666, 14.576], [9.702, 8.672, 18.932], [4.786, 1.576, 21.165], [6.936, 7.19, 17.915], [6.224, 1.581, 22.688], [7.697, 4.867, 18.239], [6.897, 10.148, 18.367], [4.794, 8.57, 21.162], [3.856, 2.895, 17.658], [5.902, 10.325, 20.878], [3.237, 3.894, 15.916], [2.126, 3.322, 22.264], [5.908, 6.821, 20.864], [4.302, 8.842, 10.684], [0.614, 3.4, 18.318], [10.179, 8.305, 14.669], [7.381, 8.806, 15.71], [0.083, 2.743, 16.364], [9.183, 0.368, 16.297], [9.049, 6.219, 14.464], [5.893, 7.952, 14.373], [3.684, 2.519, 14.282], [8.211, 1.947, 18.4], [4.443, 8.346, 18.938]]}, "structure_after_r2SCAN": {"cell_angstrom": [10.5, 10.5, 28.0], "elements": "Si Si Si O Si O Si O O O O Si Si Si Si O O Si O Si Si O O Si O Si O O Si O O Si O Si O Si Si O Si Si Si O O O O O O O O Si O O O O Si O O O O O O O O O O O O O O O O O O Hf Hf O O O O O O O O O Hf O O O O O O O O Hf O O O Hf O Hf O O Hf O Hf Hf Hf O O O Hf O O Hf Hf O O Hf O O Hf Hf O O O Hf Hf O O Hf Hf O Hf O O O O Hf Hf O O Hf O O Dy O O O O Dy Dy Dy O O", "tags": "1011110001110111010111011010011010000100011100000101010010010000010101112111121121112221222121112212112211222222221122221121211112112121121212211111111111", "positions_angstrom": [[9.922, 1.465, 15.427], [4.583, 10.281, 6.222], [5.292, 9.648, 11.76], [0.742, 0.663, 11.557], [8.134, 8.409, 11.604], [6.68, 4.75, 12.092], [7.96, 3.932, 8.608], [3.571, 0.845, 5.464], [2.392, 4.998, 7.726], [1.241, 5.609, 14.775], [5.782, 6.903, 9.727], [8.153, 4.039, 11.796], [2.43, 1.911, 5.981], [4.52, 2.033, 10.636], [5.1, 4.733, 12.296], [3.16, 1.186, 10.163], [4.439, 0.126, 7.825], [4.408, 7.155, 10.54], [9.932, 1.533, 7.481], [7.547, 1.907, 13.784], [10.116, 10.362, 10.774], [5.012, 9.228, 13.294], [4.771, 2.489, 9.003], [1.34, 1.074, 13.024], [4.637, 6.264, 11.882], [3.667, 1.329, 8.627], [3.173, 6.495, 9.779], [2.744, 3.464, 5.553], [8.448, 7.494, 6.779], [6.745, 9.123, 11.208], [5.247, 0.792, 11.473], [3.612, 7.319, 6.509], [4.499, 4.806, 13.784], [7.721, 10.218, 6.041], [0.664, 5.128, 5.86], [2.115, 6.365, 8.558], [6.062, 6.389, 8.248], [7.64, 0.291, 13.795], [2.249, 4.91, 6.102], [8.604, 1.15, 8.334], [9.87, 1.815, 5.877], [8.613, 2.343, 15.001], [8.857, 7.432, 10.536], [8.254, 3.938, 10.181], [9.361, 3.34, 5.539], [0.924, 1.578, 5.412], [7.606, 2.42, 8.149], [9.434, 7.773, 8.057], [8.337, 8.736, 5.739], [10.093, 7.695, 9.489], [4.711, 6.505, 7.388], [4.49, 3.351, 11.586], [7.852, 10.403, 7.653], [9.227, 9.594, 11.941], [9.651, 4.77, 6.283], [9.295, 4.494, 7.856], [0.24, 9.135, 9.89], [6.132, 10.405, 5.696], [3.072, 6.178, 5.453], [10.054, 6.432, 16.545], [4.128, 8.732, 5.923], [7.008, 7.414, 7.473], [8.808, 6.131, 5.949], [6.715, 4.896, 8.237], [2.352, 7.602, 7.519], [7.967, 7.718, 13.064], [8.712, 0.802, 5.297], [1.995, 2.512, 13.054], [2.51, 1.845, 7.608], [9.123, 0.748, 9.828], [9.294, 4.923, 12.445], [0.7, 6.524, 9.341], [9.166, 0.997, 22.407], [4.0, 5.748, 18.337], [2.128, -0.569, 18.637], [5.139, 8.618, 15.821], [2.567, 0.096, 13.565], [9.136, 2.748, 20.453], [4.131, 0.817, 15.816], [0.469, 0.61, 18.804], [1.481, 7.983, 22.48], [4.982, 5.884, 16.43], [10.65, 4.606, 18.875], [2.176, 9.201, 16.738], [5.29, 4.485, 20.937], [9.169, 7.989, 22.416], [9.133, 9.736, 20.461], [10.55, 0.8, 14.044], [6.41, 2.739, 20.64], [3.92, 0.99, 22.419], [9.138, 6.247, 20.451], [6.204, 2.924, 16.84], [1.166, 6.242, 20.651], [3.121, 5.325, 15.263], [2.86, 1.11, 18.256], [5.578, 4.559, 18.824], [3.921, 7.98, 22.407], [7.88, 6.238, 22.033], [5.538, 1.363, 18.783], [10.546, 4.493, 20.938], [2.969, 7.53, 14.753], [2.473, 6.22, 17.086], [7.874, 2.743, 22.033], [3.886, 6.219, 20.459], [3.568, 9.503, 14.998], [6.286, 8.134, 17.364], [10.546, 7.988, 20.95], [3.88, 9.742, 20.462], [3.881, 2.73, 20.453], [3.919, 4.476, 22.413], [10.546, 0.991, 20.945], [1.479, 0.991, 22.475], [1.476, 4.491, 22.471], [7.877, 9.74, 22.041], [1.224, 7.451, 15.932], [8.14, 2.524, 12.383], [1.158, 2.741, 20.654], [2.63, 9.737, 22.05], [6.73, 7.986, 22.465], [1.159, 9.738, 20.667], [6.751, 4.856, 16.621], [9.222, -0.514, 18.193], [6.725, 4.49, 22.462], [3.164, 3.849, 18.156], [9.166, 4.497, 22.404], [9.32, 5.989, 18.281], [7.193, 2.608, 18.633], [7.417, 5.557, 14.928], [6.083, 2.47, 13.999], [2.629, 6.233, 22.044], [8.837, 9.35, 14.408], [10.435, 8.201, 18.724], [5.289, 0.99, 20.943], [7.41, 6.532, 17.688], [6.727, 0.996, 22.466], [8.258, 4.234, 17.877], [7.424, 9.332, 18.266], [5.297, 7.984, 20.94], [4.312, 2.23, 17.319], [6.405, 9.74, 20.656], [3.417, 3.399, 15.724], [2.63, 2.737, 22.042], [6.412, 6.235, 20.642], [4.243, 8.74, 10.859], [1.215, 2.832, 18.191], [10.45, 8.098, 14.477], [7.64, 8.301, 15.526], [0.4, 2.304, 16.318], [9.48, -0.031, 16.122], [9.518, 5.973, 14.249], [6.043, 7.298, 14.249], [3.959, 2.197, 14.019], [8.504, 1.286, 18.327], [4.876, 7.712, 18.737]]}, "notes_on_the_results": {"known_limit": "Where our DFT code holds a lanthanide's 4f shell in the core, it uses pslibrary's PAW files with an added f projector. That projector was set by agreement with VASP, so a repeat in VASP isn't wholly independent. "}, "run_times": ["melt and quench of 2 cells with the learned potential PET-MAD, 64 runs (154 atoms): 2,453 to 8,651 s each on 4 vCPUs (AMD EPYC, Intel Xeon).", "r²SCAN relaxation in our DFT code, 128 runs (154 atoms): 119 to 1,497 s each on 16 vCPUs (AMD EPYC, Intel Xeon).", "HSE06 single point in our DFT code, 4 runs (154 atoms): 420 to 805 s each on 16 vCPUs (AMD EPYC, Intel Xeon)."]}